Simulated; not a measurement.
{"formula": "Au8In2Sb", "space_group": "C2/m", "property": "relaxed structure and formation energy", "method": {"name": "r²SCAN", "program": "dft", "known_error": "On alloys and other crystals with few anions or none in our tests, it missed measured formation enthalpies by 0.05 eV per atom and volumes by 1.5% on average. Its competing phases and elements may have used any of our builds. Put on one zero, their energies agreed within 0.13 meV per atom in nine of ten, but about one magnetic run in fifty ended in another state."}, "notes": ["A learned potential took the relaxation's first steps, and DFT finished it. No distortion of lower symmetry was looked for, except any that an order of spins or orbitals brings, so the crystal may be unstable against one.", "The values with spin–orbit coupling rest on a further run, with no atom moved. All the others leave it out.", "The hull is built from a list of measured and predicted phases of these elements, in the same method. Most of those were relaxed by a learned potential and then loosely by DFT, which in a few left the potential's cell as it was.", "In our tests the cohesive energies of 22 transition metals missed by 0.4 eV per atom on average, and a compound carries its elements' errors in proportion.", "The states at the Fermi level are averaged over about 0.1 eV.", "A label such as Au1 counts that element's sites, in the structure's order.", "The formation energy is relative to fcc Au, tetragonal In and rhombohedral Sb.", "Our list of phases has no other structure of this formula, so none was compared."], "structure": {"cell": {"a": 6.947, "b": 12.976, "c": 5.38, "beta": 113.41}, "sites": [["Au", "4g", 0, 0.2272, 0], ["Au", "4i", 0.4347, 0, 0.224], ["Au", "8j", 0.2051, 0.1167, 0.7128], ["In", "4h", 0, 0.3051, 0.5], ["Sb", "2a", 0, 0, 0]], "relaxed_in": "r²SCAN", "before_relaxation": {"source": "a calculated one from the Alexandria database", "space_group": "C2/m", "cell": {"a": 7.127, "b": 13.246, "c": 5.319, "beta": 114.73}, "sites": [["Au", "4g", 0, 0.2215, 0], ["Au", "4i", 0.4322, 0, 0.2191], ["Au", "8j", 0.2084, 0.1171, 0.706], ["In", "4h", 0, 0.3056, 0.5], ["Sb", "2a", 0, 0, 0]]}}, "values": {"formation_energy_eV_per_atom": -0.035, "energy_above_hull_meV_per_atom": 78, "cohesive_energy_eV_per_atom": 3.19, "band_gap_eV": 0.0, "states_at_fermi_level_per_eV_per_atom": 0.28, "unenhanced_sommerfeld_coefficient_mJ_per_K2_per_mol_of_atoms": 0.66, "density_g_per_cm3": 14.38, "volume_Å3_per_atom": 20.23, "magnetic_order": "none", "formation_energy_with_spin_orbit_eV_per_atom": -0.028, "band_gap_with_spin_orbit_eV": 0.0, "states_at_fermi_level_with_spin_orbit_per_eV_per_atom": 0.29, "dimensions_of_bonding": 3, "is_polar": false, "nearest_neighbours_Å": {"Au–Au": 2.74, "Au–Sb": 2.77, "Au–In": 2.83}, "neighbours": {"Au1": "4 Au (2 at 2.86 and 2 at 2.87 Å), 4 In (2 at 2.87 and 2 at 3.47 Å) and 1 Sb at 2.95 Å", "Au2": "6 Au at 2.74 to 2.99 Å, 1 Sb at 2.77 Å and 2 In at 2.88 Å", "Au3": "6 Au at 2.83 to 3.03 Å, 2 In at 2.83 and 2.90 Å and 1 Sb at 2.91 Å", "In": "10 Au (8 at 2.83 to 2.90 and 2 at 3.47 Å)", "Sb": "8 Au (2 at 2.77, 4 at 2.91 and 2 at 2.95 Å)"}, "shortest_distances_of_other_pairs_Å": {"In–In": 3.76}, "lowest_mixture_of_other_formulas": [{"formula": "Au5In", "space_group": "R32", "share_of_atoms": 0.545, "formation_energy_eV_per_atom": -0.095, "structure_is_from": "Alexandria"}, {"formula": "Au2InSb", "space_group": "P-6m2", "share_of_atoms": 0.364, "formation_energy_eV_per_atom": -0.167, "structure_is_by_analogy": true}, {"formula": "Au", "share_of_atoms": 0.091}], "energy_above_that_mixture_meV_per_atom": 78}, "notes_on_the_results": {"notes": ["No lower state came from starting with parallel spins."]}, "run_times": {"relaxation_and_ground_state": ["The learned potential PET-MAD, first guess at the structure, which DFT may not use (11 atoms): 16 s on 4 vCPUs (AMD EPYC).", "r²SCAN single point, 2 runs (11 atoms): 24 s (175 k-points, light settings) and 29 s (48 k-points, spin-polarised) on 4 vCPUs (Intel Xeon).", "r²SCAN single point, 3 runs (11 atoms): from 13 s (175 k-points, spin-polarised, light settings) to 25 s (441 k-points) on 16 vCPUs (Intel Xeon), summing to 52 s.", "r²SCAN relaxation, 2 runs (11 atoms): 31 s (189 k-points, 6 steps) and 33 s (441 k-points, 4 steps) on 16 vCPUs (Intel Xeon).", "r²SCAN single point with band energies (11 atoms, 216 k-points, bands at 291 k-points): 12 s on 16 vCPUs (AMD EPYC).", "r²SCAN single point with density of states (11 atoms, 96 k-points, 768-point k-mesh for the density of states): 17 s on 16 vCPUs (Intel Xeon).", "r²SCAN+SOC single point with density of states (11 atoms, 96 k-points, 768-point k-mesh for the density of states): 64 s on 16 vCPUs (Intel Xeon).", "Together these used 60 vCPU-minutes."]}}